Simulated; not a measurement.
{"formula": "CrN", "space_group": "Pmmn", "property": "the optical frequencies, with the atoms that move in each", "method": {"name": "lattice dynamics at Γ, starting from the crystal as relaxed in rVV10", "program": "VASP 6.6.1", "run_in": "rVV10", "as_run": ["VASP calculated the vibrations at Γ from displacements in rVV10, for the relaxed crystal, in its magnetic order."], "in_general": "The harmonic frequencies at the zone centre of the primitive cell are calculated in the ground state's own method and magnetic order, for a metal or an insulator. They leave out the longitudinal shift, anharmonicity and the rest of the zone, so they can't show that a crystal is stable. Against 15 or more crystals' measurements, r²SCAN's and HSE06's highest frequency was typically 2 or 3% off, more if soft. Our DFT code gives the force constants, or VASP the forces on displaced atoms, from which our own scripts take them. The scripts impose the crystal's symmetry and the acoustic sum rule, and find the modes."}, "notes": ["VASP calculated the vibrations at Γ from displacements in rVV10, for the relaxed crystal, in its magnetic order."], "values": {"lowest_optical_vibration_at_Γ_in_cm⁻¹": 184, "highest_vibration_at_Γ_without_the_longitudinal_shift_in_cm⁻¹": 521}, "structure": {"origin_choice": 2, "cell": {"a": 3.015, "b": 4.131, "c": 2.885}, "sites": [["Cr", "2a", 0.25, 0.25, 0.2073], ["N", "2b", 0.25, 0.75, 0.2817]], "relaxed_in": "rVV10", "starting_structure": "a measured one from the Crystallography Open Database"}, "notes_on_the_results": {"notes": ["Optical vibrations at Γ in cm⁻¹, each with the element that has the largest share of its kinetic energy: 184 (79% N), 205 (94% Cr), 209 (99% Cr), 254 (98% Cr), 322 (79% N), 363 (99% N), 403 (79% N), 444 (94% N), 521 (98% N).", "Each element's frequency in cm⁻¹, if one of its atoms moved in every primitive cell, all in step, with the other atoms held, as a root mean square over sites and directions: Cr 195 and N 370. That leaves out the forces between an atom and its own copies, the nearest 2.9 Å away, so an atom that moved alone could be far faster. The root mean square of all the frequencies at Γ, with the three acoustic ones as zero, is 296 cm⁻¹."]}, "run_times": {"this_calculation": ["VASP, rVV10 forces in one displaced cell for Γ phonons, 6 runs (8 atoms, 1,260 k-points, spin-polarised): 5.7 to 19 min each on 16 vCPUs (AMD EPYC), summing to 60 min."]}}